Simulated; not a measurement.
{"material": "amorphous Hf₆₅Al₃₅ oxynitride with 50% N", "nominal_atomic_percent": {"Al": 14.23, "Hf": 26.42, "N": 29.67, "O": 29.67}, "how_its_cells_were_made": "The learned potential PET-MAD-S 1.6 cooled 6 melts of about 101 atoms (starting temperature 4300 to 4400 K) at 95 to 97 K/ps, with its pressure corrected to DFT's, to 45% of their starting temperature, and then to 300 K in a few ps. VASP, in r²SCAN+rVV10 without spin, then relaxed each glass's atoms and volume at 0 K. Springs kept the hot anions from pairing. So fast a quench leaves more disorder than a real glass has, and the composition may really crystallise or unmix.", "cell": "Number 1 of 6. One cell's values scatter about the glass's.", "atoms_in_the_cell": {"Al": 14, "Hf": 27, "N": 30, "O": 30}, "structure": {"method": "A learned potential's quench, last relaxed in r²SCAN+rVV10 by our DFT code.", "cubic_cell_side_angstrom": 10.751, "positions_angstrom": {"Al": [[0.9, 6.57, 2.72], [10.4, 0.87, 9.32], [8.02, 4.6, 3.95], [7.45, 1.02, 7.6], [4.71, 10.74, 1.06], [10.01, 1.56, 6.78], [2.86, 9.22, 3.27], [7.37, 6.97, 6.04], [3.48, 2.7, 0.35], [7.75, 3.93, 6.69], [6.37, 7.31, 8.36], [4.2, 7.92, 5.99], [8.3, 1.91, 4.5], [2.17, 10.44, 10.65]], "Hf": [[9.31, 6.1, 8.44], [5.79, 7.21, 3.23], [7.63, 2.12, 10.74], [0.63, 3.5, 4.56], [8.77, 7.81, 3.2], [3.23, 7.59, 0.45], [5.8, 5.3, 10.68], [0.05, 9.9, 4.54], [1.19, 4.97, 10.71], [8.59, 9.23, 8.78], [3.59, 4.81, 2.66], [6.55, 8.4, 0.29], [4.56, 10.29, 8.64], [2.32, 10.66, 6.59], [4.73, 3.73, 5.25], [1.27, 8.21, 8.44], [10.62, 9.05, 0.85], [7.94, 10.63, 2.14], [3.28, 5.57, 8.28], [5.48, 10.46, 5.03], [2.83, 1.58, 3.69], [1.98, 2.82, 7.47], [4.95, 2.77, 8.33], [10.64, 2.15, 1.24], [8.88, 5.56, 0.98], [5.88, 2.0, 2.94], [0.87, 7.12, 5.61]], "N": [[7.14, 0.48, 3.94], [0.95, 9.08, 6.46], [7.43, 6.63, 10.21], [9.78, 9.68, 2.7], [4.19, 2.95, 2.04], [2.02, 10.48, 4.37], [6.78, 3.3, 4.17], [2.75, 3.83, 4.19], [4.65, 9.2, 0.07], [2.19, 5.9, 1.6], [7.03, 8.65, 2.22], [4.98, 6.54, 1.34], [0.46, 0.33, 0.12], [2.19, 6.72, 9.68], [2.54, 9.69, 8.97], [4.66, 1.64, 4.74], [9.1, 0.31, 8.05], [8.74, 1.74, 1.79], [4.11, 9.62, 6.69], [4.42, 8.47, 4.18], [6.29, 0.89, 1.14], [3.53, 1.35, 7.98], [4.35, 3.91, 9.93], [8.1, 7.53, 7.59], [10.34, 8.48, 9.49], [7.84, 5.93, 2.75], [2.0, 9.04, 1.3], [10.17, 7.12, 1.74], [6.45, 1.54, 9.03], [3.59, 4.01, 6.99]], "O": [[0.22, 6.42, 7.36], [5.0, 6.42, 9.09], [1.94, 1.87, 5.62], [9.91, 7.98, 4.88], [1.65, 7.85, 3.77], [0.72, 1.14, 7.88], [6.39, 9.02, 8.91], [9.36, 3.4, 4.13], [7.99, 5.35, 5.63], [4.95, 5.47, 4.07], [6.06, 3.67, 6.88], [1.76, 3.06, 0.39], [9.57, 2.27, 10.03], [2.83, 6.92, 6.69], [8.39, 4.43, 8.2], [0.89, 2.12, 3.03], [9.87, 0.84, 5.13], [3.49, 0.91, 0.12], [0.49, 5.56, 4.21], [10.37, 4.22, 1.34], [7.2, 7.88, 4.63], [10.18, 5.67, 10.11], [8.27, 9.66, 0.05], [1.67, 4.32, 8.79], [6.5, 10.7, 6.67], [7.29, 4.02, 0.51], [8.26, 2.23, 6.42], [5.66, 7.07, 6.67], [3.99, 10.74, 2.68], [0.06, 3.23, 6.51]]}}, "density": {"method": "The volume that VASP's r²SCAN+rVV10 gave after the learned potential's quench.", "known_error": "It was 4% from the measured density (root mean square) in 45 oxide glasses and dense films.", "g_per_cm3": 8.15}, "thermal_conductivity": {"method": "Calculated by the harmonic theory of Allen and Feldman, in r²SCAN+rVV10 without spin, by our plane-wave PAW DFT code. That relaxed the cell's atoms again at its volume, to 0.003 eV/Å, and found its force constants by perturbation theory, at 500 eV and Γ. They were interpolated to 4×4×4 wavevectors, with the long-ranged forces of the Born charges. A mode's diffusivity sums its couplings to the others by the heat flux, and we gave that sum's delta function a Gaussian's standard deviation of 1.3 meV, which is four spacings of the lower half of the modes. The modes have Bose–Einstein statistics, and the structure is frozen at every temperature. Anharmonicity, the long free paths of sound waves, any electrons' heat and a film's interfaces are left out.", "known_error": "It usually reads low, and it failed its check on films. For about 55 bulk oxide glasses at room temperature, it gave a median 0.8 of the measured value, and 0.65 to 1.1 for eight in ten. About a quarter of those were measured as diffusivities, which we multiplied by our own heat capacities. For 19 oxide and nitride films the median was 0.8 too, but that range was 0.5 to 1.6, and it predicted the changes between one laboratory's films no better than assuming none. In–Zn and In–Ga–Zn oxides read 0.45 to 0.75, and no oxide of Hf or Zr could be checked. Other temperatures are nearly unchecked, and the cold values can be much lower still, as Si₃N₄'s was at 100 K.", "at_300_k_w_per_m_k": 0.771, "along_x_y_and_z_at_300_k_w_per_m_k": [0.803, 0.751, 0.759], "by_temperature_w_per_m_k": {"100 K": 0.358, "150 K": 0.499, "200 K": 0.614, "250 K": 0.704, "300 K": 0.771, "400 K": 0.859, "500 K": 0.91, "600 K": 0.941}}, "dielectric_response": {"method": "Perturbation theory in r²SCAN+rVV10 by our DFT code, on a shifted 2×2×2 mesh, with the ions' part from the harmonic modes at Γ. One soft mode can dominate that part in a cell.", "known_error": "These weren't themselves checked against measurements. In 356 oxide cells both constants were a median 2% above those of a method in VASP, whose static constant erred by about 25% against measured oxides. That one was 1.6 to 1.8 times too high for five of nine films with much La or Zr, and only 0.4 to 0.6 of the four highest measured constants, those of Nb₂O₅, SrTa₂O₆, LaLuO₃ and a bismuth borate.", "electronic_dielectric_constant": 5.27, "static_dielectric_constant": 19.9, "mean_born_charges_e": {"Al": 2.95, "Hf": 4.67, "N": -3.08, "O": -2.5}}, "run_times": ["r²SCAN+rVV10 relaxation, perturbation theory with a field and Allen–Feldman sums in our DFT code (101 atoms): 685 s on 16 vCPUs (AMD EPYC)."]}